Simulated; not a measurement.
{"formula": "ScAlGe2", "space_group": "I4/mmm", "property": "Bader charges", "method": {"name": "r²SCAN, with Bader's analysis of the density", "program": "our DFT code", "known_error": "In our tests on over 100 crystals, our DFT code's and VASP's mean charges of an element differed by 0.01 e in the median, and by about 0.3 e at most, in perchlorates, where our DFT code's match a calculation with all the electrons."}, "notes": ["Sites are numbered by element in the order of the structure's list, and are given only where an element's atoms differ by 0.05 e or more.", "A Bader charge is not an oxidation state: in a salt it's usually smaller, and in an alloy it also counts how the atoms share the space.", "Our own script averages the atoms' charges, and gives any maximum of the density on a bond between two like atoms of a non-metal or metalloid to those atoms.", "Electrons between the atoms, as in an electride, count as an atom's unless the density has a maximum there."], "values": {"mean_charges_e": {"Sc": 1.49, "Al": 0.97, "Ge": -1.23}, "charges_of_unlike_sites_e": {"Ge1": -0.64, "Ge2": -1.81}, "mean_basin_volumes_Å3": {"Sc": 11.3, "Al": 11.7, "Ge": 23.9}}, "structure": {"cell": {"a": 3.915, "c": 18.455}, "sites": [["Sc", "4e", 0, 0, 0.1148], ["Al", "4d", 0, 0.5, 0.25], ["Ge", "4c", 0, 0.5, 0], ["Ge", "4e", 0, 0, 0.3486]], "relaxed_in": "r²SCAN", "starting_structure": "a calculated one from the Alexandria database"}, "ground_state": {"method": "r²SCAN", "program": "our DFT code", "energy_above_hull_meV_per_atom": 95, "magnetic_order": "none"}, "run_times": {"this_property": ["Our DFT code, r²SCAN single point with Bader charges (8 atoms, 675 k-points): 22 s on 4 vCPUs (AMD EPYC)."]}}